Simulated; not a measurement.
{"formula": "MoMnRh6", "space_group": "P4/mmm", "property": "magnetic moments under pressure", "method": {"name": "r²SCAN, from cells of slightly less and more volume with the shape and atoms relaxed, at 0 K", "program": "dft", "known_error": "In our tests of r²SCAN on three strongly magnetic metals, the net moment's fall with pressure was within 12% of the measured one in two of them, but three times too small in YFe₂, and in 29 crystals whose d ln m/d ln V was 1 or more, another meta-GGA found no magnetic order in half, and typically differed by a factor of two in the rest."}, "notes": ["The remaining notes are on the crystal's structure and ground state.", "r²SCAN can give a metal moments that are too large, or that the real one lacks, and can choose the wrong order."], "caution": "The crystal's structure or ground state is in some doubt; see the notes after the results.", "structure": {"cell": {"a": 5.398, "c": 3.815}, "sites": [["Mo", "1a", 0, 0, 0], ["Mn", "1c", 0.5, 0.5, 0], ["Rh", "2f", 0, 0.5, 0], ["Rh", "4k", 0.2472, 0.2472, 0.5]], "relaxed_in": "r²SCAN", "starting_structure": "a calculated one from the Alexandria database"}, "values": {"log_moment_slope_with_log_volume": 0.54, "hydrostatic_bulk_modulus_GPa": 254}, "ground_state": {"method": "r²SCAN", "program": "dft", "energy_above_hull_meV_per_atom": 0, "magnetic_order": "antiferromagnetic"}, "notes_on_the_results": {"notes": ["With 2% less and more volume (steps of 0.02 in ln V), and the shape and atoms relaxed, in the same magnetic order, the pressure changes by +5.33 and −4.81 GPa, which is a bulk modulus of 254 GPa. Each 1% of volume changes a by 0.35% and c by 0.31%.", "The integral of the spin density's size, which is 0.58 μB per atom, changes by −1.10% when squeezed and by +1.05% when stretched, so d ln m/d ln V is 0.54.", "The remaining notes are on the crystal's structure and ground state.", "A non-collinear magnetic order, of which none was calculated, is likely to be lower."]}, "run_times": {"this_property": ["r²SCAN relaxation in a fixed cell, 5 runs (32 atoms, 196 k-points, spin-polarised): from 81 s (3 steps) to 2.8 min (4 steps) on 16 vCPUs, summing to 8.9 min."]}}